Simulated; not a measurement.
{"material": "amorphous Al₆₀Hf₄₀ oxynitride with 30% N", "family": "amorphous high-κ oxides", "design": {"base": "Al", "second": "Hf", "second_percent": 40, "third": null, "third_percent": 0, "fourth": null, "fourth_percent": 0, "nitrogen": 30}, "nominal_atomic_percent": {"Al": 24.21, "Hf": 16.14, "N": 17.89, "O": 41.75}, "method": "The learned potential PET-MAD-S 1.6 cooled 6 melts of about 100 atoms (starting temperature 3800 to 4400 K) at 85 to 96 K/ps, with its pressure corrected to DFT's, to 45% of their starting temperature, and then to 300 K in a few ps. r²SCAN+rVV10 then relaxed each glass's atoms and volume at 0 K. Springs kept the hot anions from pairing. So fast a quench leaves more disorder than a real glass has, and the composition may really crystallise or unmix. VASP then calculated the cells in r²SCAN+rVV10 at one k-point, without spin. A cell counts as relaxed if no force is over 0.15 eV/Å. A learned potential proposes how the ions follow a strain or a field, and directions in which it slides are pinned. That can leave one cell's modulus a fifth too high. The moduli are Voigt's averages, an upper bound. Neighbours are counted within 1.32 times the cation's usual distance to its three nearest anions, and their means are over the cations. The mean bond length averages each kind of bond's median. The formation energy is from the elements' crystals and molecules, whose runs had their own cutoff and k-meshes, with no correction. The electrons' responses are plain r²SCAN's. The spectrum is of independent electrons on a finer mesh, with the empty bands raised by HSE06's shift. Tauc's line is fitted where α is 30,000 to 200,000 per cm, and no gap is given where it ends well below the cells' lowest transitions. The index is at 633 nm, from ε∞ in a finite field, with that spectrum's dispersion.", "check_against_measurements": {"summary": "Against measurements on dense films and bulk glasses of oxides and oxynitrides, this method's mean error, and its root-mean-square error in a change, were: density 1% low and 5% (45 cases); Young's modulus 18% low and 21% (29 cases); index 1% high and 3% (34 cases); dielectric constant κ 3% low and 37% (76 cases); Tauc gap 13% low and 23% (31 cases, and 1 with no value). Over amorphous materials of all sorts, they were 1% high and 2% for 50 bond lengths, and 1% high and 13% for 53 coordination numbers. No formation energy or thermal conductivity was compared.", "properties": {"density": {"bar": "met", "least_change_taken_as_resolved": "12%"}, "Young's modulus": {"bar": "missed, with an error in a change of 21% (23% among films), against a bar of 11% and 64% for predicting no change", "least_change_taken_as_resolved": "26%"}, "refractive index": {"bar": "missed, with an error in a change of 4.1% among films, against a bar of 3.5% and 19% for predicting no change", "least_change_taken_as_resolved": "7%"}, "dielectric constant κ": {"bar": "missed, with an error in a change of 37% (45% among films), against a bar of 15% and 90% for predicting no change", "least_change_taken_as_resolved": "57%"}, "Tauc gap": {"bar": "missed, with an error in a change of 23%, against a bar of 9% and 39% for predicting no change", "least_change_taken_as_resolved": "26%"}, "mean bond length": {"bar": "missed, with an error in a change of 2.7% among films, against a bar of 2% and 22% for predicting no change", "least_change_taken_as_resolved": "4%"}, "mean coordination number": {"bar": "missed, with an error in a change of 13% (15% among films), against a bar of 10% and 69% for predicting no change", "least_change_taken_as_resolved": "17%"}}}, "density_g_per_cm3": {"mean": 6.275, "standard_error": 0.028, "cells": 6}, "youngs_modulus_gpa": {"mean": 175.105, "standard_error": 3.829, "cells": 6}, "refractive_index": {"mean": 2.036, "standard_error": 0.003, "cells": 4}, "static_dielectric_constant": {"mean": 13.744, "standard_error": 0.379, "cells": 4}, "tauc_gap_ev": {"mean": 4.362, "standard_error": 0.037, "cells": 4}, "mean_coordination": {"mean": 5.017, "standard_error": 0.019, "cells": 6}, "mean_bond_length_angstrom": {"mean": 1.976, "standard_error": 0.003, "cells": 6}, "formation_energy_ev_per_atom": {"mean": -2.797, "standard_error": 0.006, "cells": 6}, "reuss_lower_bound_on_youngs_modulus_gpa": 166.172, "neighbours": {"Al": {"N": {"number": 1.531, "median_distance_angstrom": 1.872}, "O": {"number": 2.828, "median_distance_angstrom": 1.815}}, "Hf": {"N": {"number": 2.021, "median_distance_angstrom": 2.136}, "O": {"number": 3.99, "median_distance_angstrom": 2.127}}, "N": {"Al": {"number": 2.075, "median_distance_angstrom": 1.872}, "Hf": {"number": 1.813, "median_distance_angstrom": 2.136}}, "O": {"Al": {"number": 1.647, "median_distance_angstrom": 1.815}, "Hf": {"number": 1.538, "median_distance_angstrom": 2.127}}}, "spectrum": {"note": "Near and below the gap it includes the defect states that so fast a quench leaves.", "photon_energy_ev": [3.4, 3.9, 4.4, 4.9, 5.4, 5.9, 6.4, 6.9, 7.4], "epsilon_2": [0.0, 0.003, 0.051, 0.33, 0.976, 1.94, 2.69, 3.414, 3.745]}, "notes_on_the_results": {"remarks": ["HSE06's highest filled and lowest empty levels at Γ, which may be a defect's, lie 4.38, 4.16, 4.20, 3.91 eV apart in the cells. It puts the six levels on each side of the gap 0.91 eV further apart, on average, than r²SCAN does.", "Tauc's line is fitted to the cells' mean r²SCAN spectrum of independent electrons, raised by that much, where α is 30,000 to 200,000 cm⁻¹. α first reaches 10,000 cm⁻¹ at 4.60 eV and 100,000 cm⁻¹ at 5.40 eV.", "The cells' own indices are 2.031, 2.032, 2.043, 2.036, and those cells' mean density is 6.290 g/cm³."]}, "run_times": ["melt and quench on the learned potential PET-MAD-S 1.6 (with VASP's single points, to correct its pressure), 6 runs (97 to 104 atoms): 5,313 to 10,399 s each on 4 vCPUs (AMD EPYC).", "r²SCAN+rVV10 relaxation in VASP, 6 runs (97 to 104 atoms): 210 to 437 s each on 16 vCPUs (AMD EPYC, Intel Xeon).", "r²SCAN response to a field in VASP, 4 runs (97 to 99 atoms): 1,182 to 1,620 s each on 16 vCPUs (AMD EPYC).", "r²SCAN+rVV10 force constants in VASP, 4 runs (97 to 99 atoms): 464 to 865 s each on 16 vCPUs (AMD EPYC, Intel Xeon).", "r²SCAN+rVV10 elastic constants in VASP, 6 runs (97 to 104 atoms): 791 to 1,166 s each on 16 vCPUs (AMD EPYC).", "HSE06 levels in VASP, 4 runs (97 to 99 atoms): 97 to 250 s each on 16 vCPUs (AMD EPYC, Intel Xeon).", "r²SCAN optical spectrum in VASP, 4 runs (97 to 99 atoms): 517 to 623 s each on 16 vCPUs (AMD EPYC, Intel Xeon)."]}